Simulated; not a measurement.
{"formula": "CeFe3B2", "space_group": "Cmmm", "property": "relaxed structure and formation energy", "method": {"name": "r²SCAN", "program": "dft", "known_error": "On magnetic metals in our tests, it missed measured formation enthalpies by 0.08 eV per atom and volumes by 2% on average."}, "notes": ["A learned potential took the relaxation's first steps, and DFT finished it. No distortion of lower symmetry was looked for, except any that an order of spins or orbitals brings, so the crystal may be unstable against one.", "The hull is built from a list of measured and predicted phases of these elements, in the same method. Most of those were relaxed by a learned potential and then loosely by DFT, which in a few left the potential's cell as it was.", "In our tests the cohesive energies of 22 transition metals missed by 0.4 eV per atom on average, and a compound carries its elements' errors in proportion.", "The states at the Fermi level are averaged over about 0.1 eV.", "A label such as Fe1 counts that element's sites, in the structure's order.", "r²SCAN leaves the 4f electron of trivalent Ce at the Fermi level, which can make an insulator a metal. A partly filled 4f shell has several states in r²SCAN, and a calculation can end in one that is up to 0.1 eV per atom above the lowest. r²SCAN puts the magnetic metals Cr, Fe and Co too low in energy beside many of their compounds, so one that has been made can seem unstable, most of all where that element is among its competing phases. In our tests, the formation energies of CoSb, Co₂P, Zr₂Co, HfCo₂, FeGe, FeSi and Cr₃Si lay about 0.1 to 0.2 eV per atom above measured ones, but those of Pt's alloys with Cr or Fe (CrPt₃, FePt, FePt₃ and Fe₃Pt) lay about as far below.", "r²SCAN can give a metal moments that are too large, or that the real one lacks, and can choose the wrong order."], "values": {"formation_energy_eV_per_atom": -0.181, "energy_above_hull_meV_per_atom": 100, "cohesive_energy_eV_per_atom": 5.24, "band_gap_eV": 0.0, "states_at_fermi_level_per_eV_per_atom": 0.6, "unenhanced_sommerfeld_coefficient_mJ_per_K2_per_mol_of_atoms": 1.41, "density_g_per_cm3": 7.9, "volume_Å3_per_atom": 11.54, "magnetic_order": "ferrimagnetic", "kind_of_order_is_decided_in_this_method": true, "net_moment_μB_per_formula_unit": 2.71, "dimensions_of_bonding": 3, "is_polar": false, "nearest_neighbours_Å": {"Fe–B": 2.1, "Ce–Fe": 2.9}, "neighbours": {"Ce": "12 Fe (4 at 2.90 and 8 at 3.04 Å), 6 B (4 at 2.90 and 2 at 3.21 Å) and 2 Ce at 2.95 Å", "Fe1": "4 B at 2.10 Å, 4 Fe at 2.66 Å and 4 Ce at 2.90 Å", "Fe2": "4 B at 2.11 Å, 6 Fe (2 at 2.49, 2 at 2.66 and 2 at 2.95 Å) and 4 Ce at 3.04 Å", "B": "6 Fe (2 at 2.10 and 4 at 2.11 Å) and 3 Ce (2 at 2.90 and 1 at 3.21 Å) [BFe₆Ce₃ tricapped trigonal prism]"}, "lowest_mixture_of_other_formulas": [{"formula": "Fe", "share_of_atoms": 0.452}, {"formula": "Ce5Fe2B6", "space_group": "R-3m", "share_of_atoms": 0.309, "formation_energy_eV_per_atom": -0.393, "structure_is_from": "the Materials Project"}, {"formula": "CeB4", "space_group": "P4/mbm", "share_of_atoms": 0.238, "formation_energy_eV_per_atom": -0.666, "structure_is_from": "the Materials Project"}], "energy_above_that_mixture_meV_per_atom": 100}, "structure": {"cell": {"a": 4.984, "b": 9.406, "c": 2.954}, "sites": [["Ce", "2a", 0, 0, 0], ["Fe", "2c", 0.5, 0, 0.5], ["Fe", "4f", 0.25, 0.25, 0.5], ["B", "4i", 0, 0.3413, 0]], "relaxed_in": "r²SCAN", "before_relaxation": {"source": "a calculated one, made by putting other elements into a structure from the Materials Project or the Crystallography Open Database and relaxing it with the learned potential PET-OMat", "space_group": "P6/mmm", "cell": {"a": 5.144, "c": 2.891}, "sites": [["Ce", "1a", 0, 0, 0], ["Fe", "3g", 0.5, 0, 0.5], ["B", "2c", "1/3", "2/3", 0]]}}, "notes_on_the_results": {"notes": ["The crystal's relaxation began in space group P6/mmm with 6 atoms in the primitive cell, and didn't keep that symmetry.", "The formation energy is relative to fcc Ce, ferromagnetic bcc Fe and α-rhombohedral B.", "No other structure of this formula was found to lie lower."]}, "run_times": {"relaxation_and_ground_state": ["The learned potential PET-OMat, first guess at the structure, which DFT may not use (6 atoms): 10 s on 4 vCPUs (AMD EPYC).", "r²SCAN single point, 26 runs: from 6 s (6 atoms, 200 k-points, spin-polarised) to 4.9 min (6 atoms, 832 k-points, spin-polarised, light settings) on 4 vCPUs, summing to 24 min.", "r²SCAN single point, 7 runs (spin-polarised, light settings): from 14 s (6 atoms, 832 k-points) to 2.9 min (12 atoms, 448 k-points) on 16 vCPUs, summing to 7.3 min.", "r²SCAN relaxation, 9 runs (spin-polarised): from 46 s (6 atoms, 540 k-points, 3 steps) to 9.7 min (12 atoms, 270 k-points, 12 steps) on 4 vCPUs, summing to 41 min.", "r²SCAN relaxation, 3 runs (spin-polarised): from 25 s (6 atoms, 768 k-points, 6 steps) to 2.5 min (12 atoms, 270 k-points, 6 steps) on 16 vCPUs, summing to 3.8 min.", "r²SCAN relaxation (12 atoms, 288 k-points, spin-polarised, 7 steps): 4.4 min on one H100 GPU.", "r²SCAN single point, with its SCF unconverged (12 atoms, 448 k-points, spin-polarised, light settings): 11 min on 4 vCPUs (Intel Xeon 6975P-C).", "r²SCAN relaxation, with its SCF unconverged (12 atoms, 288 k-points, spin-polarised): 20 min on 4 vCPUs (Intel Xeon Platinum 8488C).", "r²SCAN single point with band energies (6 atoms, 1,248 k-points, bands at 486 k-points, spin-polarised): 38 s on 16 vCPUs (Intel Xeon).", "Together these used 9.5 vCPU-hours and 4.4 min of an H100."]}}